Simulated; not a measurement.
{"formula": "LiCuP4O12", "space_group": "Cc", "property": "orbital make-up of the electronic states", "method": {"name": "r²SCAN, with Löwdin's projections of the states", "program": "our DFT code", "known_error": "In our tests on 61 crystals, our DFT code and VASP agreed within 0.05 eV on a centre and 1 point on a share nine times in ten, but another choice of orbitals often changes a share by 10 to 60% of itself, and typically moves a centre by 0.1 eV, or by 0.3 for an early metal's d and 0.7 for a metal's p."}, "notes": ["Our DFT code projects the states on free atoms' orbitals, made orthogonal by Löwdin's method, and our own script averages over energy, so counts and shares are approximate.", "A shell's centre is the mean energy of the middle 80% of its filled states, over all its element's atoms, and its marks are the means around their 10% and 90% points. Its count includes its share of the bonds, so a formally empty shell has one too.", "Energies are from the valence-band top, and states are counted down to −12 eV. A shell may have gaps between its marks, so its centre is a mean and needn't be a level. Weight in a distant band can pull a mark far out, and the centre too.", "The shares of the highest filled and the lowest empty state are means over any states that are degenerate with them. Those within 0.3 eV can differ, since a flatter band nearby can outweigh that state.", "The rest of the states lies in shells that aren't named, such as most elements' outer s, or in no orbital, as between the atoms. Most metals' empty p shells aren't projected on, so their neighbours' counts and shares take in part of that weight.", "The remaining notes are on the crystal's structure and ground state.", "In our tests on oxides and fluorides of Cu or Ag that is beyond divalent, the gap in r²SCAN was typically 45 to 65% narrower than HSE06's, which may itself be too wide."], "caution": "Some of these results are doubtful; see the notes after them.", "structure": {"cell": {"a": 9.28, "b": 12.728, "c": 7.637, "beta": 95.9}, "sites": [["Li", "4a", -0.0021, 0.159, 0.008], ["Cu", "4a", 0.1598, 0.3629, 0.4207], ["P", "4a", 0.0335, 0.4171, 0.9872], ["P", "4a", 0.0547, 0.1571, 0.5841], ["P", "4a", 0.2496, 0.1456, 0.3246], ["P", "4a", 0.3054, 0.425, 0.8355], ["O", "4a", 0.0081, 0.3511, 0.1391], ["O", "4a", 0.0339, 0.2665, 0.5025], ["O", "4a", 0.0615, 0.4671, 0.5247], ["O", "4a", 0.0697, 0.1454, 0.7755], ["O", "4a", 0.163, 0.3697, 0.8899], ["O", "4a", 0.1609, 0.1175, 0.1625], ["O", "4a", 0.1858, 0.1028, 0.4984], ["O", "4a", 0.276, 0.4574, 0.318], ["O", "4a", 0.2875, 0.2621, 0.3586], ["O", "4a", 0.3499, 0.3748, 0.6761], ["O", "4a", 0.4021, 0.0886, 0.3347], ["O", "4a", 0.4178, 0.4104, 0.0037]], "relaxed_in": "r²SCAN", "starting_structure": "a calculated one from the Materials Project"}, "values": {"filled_shells": {"Cu 3d": {"electrons_per_atom": 9.0, "centre_eV": -2.43, "lower_mark_eV": -5.4, "upper_mark_eV": -0.4}, "P 3p": {"electrons_per_atom": 1.1, "centre_eV": -5.84, "lower_mark_eV": -10.2, "upper_mark_eV": -1.6}, "O 2p": {"electrons_per_atom": 5.0, "centre_eV": -3.11, "lower_mark_eV": -7.6, "upper_mark_eV": -0.6}}, "shares_within_0.3_eV_of_the_valence_band_top_percent": {"O 2p": 77, "Cu 3d": 20, "P 3p": 1, "the rest": 2}, "shares_within_0.3_eV_of_the_conduction_band_bottom_percent": {"O 2p": 52, "Cu 3d": 41, "P 3p": 1, "the rest": 6}, "shares_of_the_highest_filled_state_percent": {"O 2p": 68, "Cu 3d": 28, "P 3p": 1, "the rest": 3}, "shares_of_the_lowest_empty_state_percent": {"O 2p": 51, "Cu 3d": 41, "P 3p": 1, "the rest": 6}}, "ground_state": {"method": "r²SCAN", "program": "our DFT code", "energy_above_hull_meV_per_atom": 47, "magnetic_order": "none"}, "notes_on_the_results": {"notes": ["What a shell has below the lowest energy that is counted, as in the 2s bands of N, O and F, is left out, so its count can be short. That limit may run through a band here, so the marks and centres of P 3p may depend on it.", "The remaining notes are on the crystal's structure and ground state.", "Learned potentials relaxed some other structures of this formula and put them higher, and DFT didn't calculate them, so one may still be lower."]}, "run_times": {"this_property": ["Our DFT code, r²SCAN single point with density of states (36 atoms, 4×4×4 k-mesh, 8×8×8 k-mesh for the density of states): 3.2 min on 16 vCPUs (Intel Xeon)."]}}